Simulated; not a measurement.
{"formula": "NbCoPd", "space_group": "Cmcm", "property": "magnetic ordering temperature, exchange couplings and magnons", "method": {"name": "r²SCAN linear response, with a classical Monte Carlo", "program": "The DFT code and UppASD 6.0.2"}, "notes": ["The spins are turned slightly, with all the electrons free to relax, and the energy is mapped on E = −Σ J e·e over pairs of unit vectors, so a positive J favours parallel spins.", "The Curie–Weiss temperature is much rougher than an ordering temperature, and can have the wrong sign where couplings compete.", "A coupling's neighbours are the number of such pairs that an atom of its first site has, on average.", "The remaining notes are on the crystal's structure and ground state.", "r²SCAN puts the magnetic metals Cr, Fe and Co too low in energy beside many of their compounds, so one that has been made can seem unstable, most of all where that element is among its competing phases.", "r²SCAN can give a metal moments that are too large, or that the real one lacks, and can choose the wrong order."], "caution": "Some of these results are doubtful; see the notes after them.", "values": {"neel_temperature_K": 395, "mean_field_temperature_K": 505, "curie_weiss_temperature_K": -252, "model_keeps_the_order": true, "magnon_bandwidth_meV": 275, "fastest_magnon_speed_km_per_s": 85, "slowest_magnon_speed_km_per_s": 65, "mean_spins_with_what_they_induce_μB": {"Co": 1.09}, "chief_couplings": [{"pair": "Co–Co", "distance_Å": 2.66, "neighbours": 2, "spins": "opposed", "J_meV": -24.8}, {"pair": "Co–Co", "distance_Å": 3.03, "neighbours": 2, "spins": "parallel", "J_meV": 5.0}, {"pair": "Co–Co", "distance_Å": 4.03, "neighbours": 4, "spins": "opposed", "J_meV": -8.7}, {"pair": "Co–Co", "distance_Å": 4.3, "neighbours": 2, "spins": "parallel", "J_meV": 3.5}, {"pair": "Co–Co", "distance_Å": 6.06, "neighbours": 2, "spins": "parallel", "J_meV": 5.6}, {"pair": "Co–Co", "distance_Å": 7.14, "neighbours": 4, "spins": "opposed", "J_meV": -2.1}]}, "structure": {"cell": {"a": 3.031, "b": 13.263, "c": 4.305}, "sites": [["Nb", "4c", 0, 0.095, 0.25], ["Co", "4c", 0, 0.4408, 0.25], ["Pd", "4c", 0, 0.7743, 0.25]], "relaxed_in": "r²SCAN", "starting_structure": "a calculated one from the Alexandria database"}, "ground_state": {"method": "r²SCAN", "program": "dft", "energy_above_hull_meV_per_atom": 26, "magnetic_order": "antiferromagnetic"}, "notes_on_the_results": {"notes": ["In this calculation it is a metal. The moment on Nb (0.13 μB) counts as induced, and not as a spin. Induced moments are by Hirshfeld's partitioning.", "All of one atom's couplings add up to: Co +131 meV. In such a sum each counts as positive where it favours this order. The model fades them out between 12 and 24 Å, and each sum is of the faded ones, though the chief couplings are given whole. In the model, parallel spins lie 98 meV per spin above this order, with the structure held.", "In the model this order is stable against every small turn, so no spiral, canting or other order lies lower.", "Moments this small change their size as they turn, which the model leaves out, so the temperatures may be wrong by a factor of two or more.", "The magnons are from linear spin-wave theory without anisotropy. The higher magnons would be broadened by the electrons' spin flips. The model holds these small moments at a fixed size, so its magnons may be far off.", "The response is on a k-mesh of 1,296 points, with a smearing of 0.1 eV.", "A metal's distant couplings converge slowly. In our test on 142 metals of up to 16 atoms, by the force theorem, a k-mesh 1.5 times as fine, with the couplings faded out by 36 Å, changed the mean-field temperature by a median 1%. It changed those stiffnesses and magnon speeds that we would give as values by a median 3%, and one in ten by over 14%, and it reversed the order's stability against small turns in 9 of the metals."]}, "run_times": {"this_property": ["r²SCAN single point (6 atoms, 200 k-points, spin-polarised, light settings): 14 s on 4 vCPUs (Intel Xeon).", "r²SCAN single point with exchange couplings (6 atoms, 1,296 k-points, spin-polarised): 5.9 min on 8 vCPUs (Intel Xeon).", "UppASD, classical Heisenberg Monte Carlo temperature scan with the model's ground state and spin waves (2 spins and 1,328 couplings per cell, supercells of some thousands of spins): 6.1 min on 4 vCPUs (Intel Xeon).", "Together these used 72 vCPU-minutes."]}}